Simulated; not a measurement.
{"formula": "C26H30N4O9", "space_group": "C2", "property": "orbital make-up of the electronic states", "method": {"name": "r²SCAN+rVV10, with Löwdin's projections of the states", "program": "our DFT code", "known_error": "In our tests on 61 crystals, our DFT code and VASP agreed within 0.05 eV on a centre and 1 point on a share nine times in ten, but another choice of orbitals often changes a share by 10 to 60% of itself, and typically moves a centre by 0.1 eV, or by 0.3 for an early metal's d and 0.7 for a metal's p."}, "notes": ["Our DFT code projects the states on free atoms' orbitals, made orthogonal by Löwdin's method, and our own script averages over energy, so counts and shares are approximate.", "A shell's centre is the mean energy of the middle 80% of its filled states, over all its element's atoms, and its marks are the means around their 10% and 90% points. Its count includes its share of the bonds, so a formally empty shell has one too.", "What a shell has below the lowest energy that is counted, as in the 2s bands of N, O and F, is left out, so its count can be short.", "Energies are from the valence-band top, and states are counted down to −12 eV. A shell may have gaps between its marks, so its centre is a mean and needn't be a level. Weight in a distant band can pull a mark far out, and the centre too.", "The shares of the highest filled and the lowest empty state are means over any states that are degenerate with them. Those within 0.3 eV can differ, since a flatter band nearby can outweigh that state.", "The rest of the states lies in shells that aren't named, such as most elements' outer s, or in no orbital, as between the atoms.", "The remaining notes are on the crystal's structure and ground state.", "In a crystal of molecules, the gap in r²SCAN+rVV10 was typically 35 to 45% narrower than by G₀W₀ in our tests."], "structure": {"cell": {"a": 25.407, "b": 5.057, "c": 9.843, "beta": 101.3}, "sites": [["C", "4c", 0.0282, 0, 0.7493], ["C", "4c", 0.0448, 0.1706, 0.4258], ["C", "4c", 0.0492, 0.2973, 0.5684], ["C", "4c", 0.0787, 0.3164, 0.3394], ["C", "4c", 0.0867, 1.0149, 0.8217], ["C", "4c", 0.0953, 0.0753, 0.971], ["C", "4c", 0.1267, 0.857, 0.7616], ["C", "4c", 0.1382, 0.7796, 0.1612], ["C", "4c", 0.1435, 0.9858, 0.0703], ["C", "4c", 0.182, 0.6948, 0.258], ["C", "4c", 0.1933, 0.1074, 0.077], ["C", "4c", 0.231, 0.8206, 0.2633], ["C", "4c", 0.2373, 0.0261, 0.1743], ["H", "4c", 0.0048, 0.5833, 0.9259], ["H", "4c", 0.04, 0.5088, 0.5588], ["H", "4c", 0.0583, -0.0354, 0.4395], ["H", "4c", 0.069, 0.527, 0.3355], ["H", "4c", 0.0593, 0.1056, 0.0136], ["H", "4c", 0.071, 0.2408, 0.2339], ["H", "4c", 0.0903, 0.2817, 0.6247], ["H", "4c", 0.0992, 0.688, 0.1553], ["H", "4c", 0.1211, 0.6467, 0.7783], ["H", "4c", 0.1209, 0.2884, 0.386], ["H", "4c", 0.1236, 0.8917, 0.6508], ["H", "4c", 0.167, 0.9137, 0.8137], ["H", "4c", 0.1791, 0.5371, 0.3301], ["H", "4c", 0.1969, 0.2685, 0.0068], ["H", "4c", 0.2238, 0.6186, 0.817], ["O", "2a", 0, 0.4639, 0], ["O", "4c", 0.0032, 0.8464, 0.2104], ["O", "4c", 0.1031, 0.2748, 0.873], ["O", "4c", 0.1817, 0.3703, 0.6199], ["O", "4c", 0.2267, 0.0355, 0.5665], ["N", "4c", 0.0124, 0.1656, 0.642], ["N", "4c", 0.2228, 0.2363, 0.6336]], "relaxed_in": "r²SCAN+rVV10", "starting_structure": "a measured one from the Crystallography Open Database"}, "values": {"filled_shells": {"C 2p": {"electrons_per_atom": 2.8, "centre_eV": -4.62, "lower_mark_eV": -9.0, "upper_mark_eV": -1.2}, "H 1s": {"electrons_per_atom": 0.7, "centre_eV": -5.07, "lower_mark_eV": -9.8, "upper_mark_eV": -2.4}, "O 2p": {"electrons_per_atom": 4.5, "centre_eV": -3.01, "lower_mark_eV": -7.6, "upper_mark_eV": -0.3}, "N 2p": {"electrons_per_atom": 2.6, "centre_eV": -5.83, "lower_mark_eV": -9.6, "upper_mark_eV": -0.2}}, "shares_within_0.3_eV_of_the_valence_band_top_percent": {"O 2p": 54, "N 2p": 21, "C 2p": 17, "H 1s": 4, "the rest": 3}, "shares_within_0.3_eV_of_the_conduction_band_bottom_percent": {"O 2p": 41, "C 2p": 30, "N 2p": 25, "H 1s": 1, "the rest": 3}, "shares_of_the_highest_filled_state_percent": {"O 2p": 52, "N 2p": 26, "C 2p": 13, "H 1s": 8, "the rest": 2}, "shares_of_the_lowest_empty_state_percent": {"O 2p": 41, "C 2p": 29, "N 2p": 25, "H 1s": 1, "the rest": 3}}, "ground_state": {"method": "r²SCAN+rVV10", "program": "our DFT code", "energy_above_hull_meV_per_atom": 307, "magnetic_order": "none"}, "notes_on_the_results": {"notes": ["The remaining notes are on the crystal's structure and ground state.", "Its volume ends 8% smaller and its cell's b ends 8% shorter than in the measured structure from which it began. The calculation leaves out thermal and zero-point expansion."]}, "run_times": {"this_property": ["Our DFT code, r²SCAN+rVV10 single point with density of states (69 atoms, 75 k-points, 726-point k-mesh for the density of states): 5.7 min on 16 vCPUs (AMD EPYC)."]}}